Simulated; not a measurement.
{"formula": "CsAs3O8", "space_group": "C2/c", "property": "Seebeck coefficient against doping and temperature", "of": {"carriers": "electrons"}, "method": {"name": "Boltzmann equation at a constant relaxation time, on r²SCAN's bands with spin–orbit coupling", "program": "The DFT code and BoltzTraP2 26.3.1", "known_error": "In our only tests with gaps over 1 eV in r²SCAN, on three oxides and TiCoSb, whose gaps reach 2.2 eV, it fell short of all 14 measured coefficients, typically by a third."}, "notes": ["BoltzTraP2 interpolated the bands from 107 k-points that symmetry leaves distinct, and misses further points near the edges by about 1 meV.", "Each mass is that of one parabolic band with as many electrons and the same conductivity or Seebeck coefficient.", "The values without an axis are for grains of all orientations side by side. In so low a symmetry the axes are the conductivity's principal ones, which are found anew at each doping and temperature.", "While one sign of carrier conducts, the coefficient depends on how the relaxation time changes with energy, and not on its length. The second set of values has scattering in proportion to the density of states, which in doped crystals missed measurements by more, nearly always falling short, and sometimes had the wrong sign.", "The highest power factor is sought among the dopings of 10¹⁷ to 10²¹ per cm³ that give the coefficient the carriers' own sign, and leave the Fermi level within 0.5 eV of the gap.", "Doping only moves the Fermi level in the static crystal's bands, which is crude at 10²¹ per cm³. Phonon drag and polarons are left out, and whether the crystal can be so doped or so heated isn't calculated.", "The remaining notes are on the crystal's structure and ground state.", "The gap in r²SCAN is typically 20 to 30% too narrow, by our tests."], "caution": "Some of these results are doubtful; see the notes after them.", "structure": {"cell": {"a": 8.566, "b": 11.747, "c": 7.625, "beta": 112.7}, "sites": [["Cs", "4e", 0, 0.0763, 0.25], ["As", "4e", 0, 0.4311, 0.25], ["As", "8f", 0.1222, 0.3267, 0.9284], ["O", "8f", 0.1038, 0.3244, 0.68], ["O", "8f", 0.1131, 0.3417, 0.1707], ["O", "8f", 0.1403, 0.4896, 0.9272], ["O", "8f", 0.1504, 0.1734, 0.9702]], "relaxed_in": "r²SCAN", "starting_structure": "a measured one from the Crystallography Open Database"}, "values": {"net_doping_per_cm3": [1e+18, 1e+19, 1e+20, 1e+21], "seebeck_coefficient_microvolt_per_K": {"300 K": [-406, -215, -70, null], "600 K": [-497, -302, -128, null], "900 K": [-552, -355, -172, null]}, "seebeck_coefficient_with_scattering_by_density_of_states_microvolt_per_K": {"300 K": [-354, -170, -42, null], "600 K": [-444, -250, -84, null], "900 K": [-496, -300, -119, null]}, "seebeck_coefficient_by_axis_microvolt_per_K": {"best conducting": {"300 K": [-407, -216, -71, null], "600 K": [-499, -304, -131, null], "900 K": [-557, -360, -177, null]}, "second": {"300 K": [-406, -215, -70, null], "600 K": [-497, -302, -128, null], "900 K": [-552, -355, -171, null]}, "third": {"300 K": [-404, -214, -68, null], "600 K": [-494, -298, -124, null], "900 K": [-546, -349, -165, null]}}, "conductivity_over_relaxation_time_1e18_per_ohm_m_s": {"300 K": [0.054, 0.54, 5.0, null], "600 K": [0.052, 0.51, 4.9, null], "900 K": [0.049, 0.49, 4.6, null]}, "conductivity_over_relaxation_time_by_axis_1e18_per_ohm_m_s": {"best conducting": {"300 K": [0.06, 0.6, 5.7, null], "600 K": [0.058, 0.58, 5.5, null], "900 K": [0.056, 0.56, 5.4, null]}, "second": {"300 K": [0.058, 0.58, 5.4, null], "600 K": [0.055, 0.55, 5.2, null], "900 K": [0.052, 0.52, 5.0, null]}, "third": {"300 K": [0.044, 0.44, 4.0, null], "600 K": [0.041, 0.41, 3.8, null], "900 K": [0.038, 0.38, 3.6, null]}}, "fermi_level_above_the_conduction_band_bottom_eV": {"300 K": [-0.06, 0.01, 0.14, null], "600 K": [-0.17, -0.04, 0.13, null], "900 K": [-0.31, -0.12, 0.1, null]}, "conductivity_mass_in_electron_masses": {"300 K": [0.52, 0.52, 0.56, null], "600 K": [0.55, 0.55, 0.58, null], "900 K": [0.58, 0.58, 0.61, null]}, "seebeck_mass_in_electron_masses": {"300 K": [0.51, 0.51, 0.52, null], "600 K": [0.51, 0.52, 0.53, null], "900 K": [0.53, 0.53, 0.54, null]}, "highest_power_factor_over_relaxation_time_1e10_W_per_m_K2_s": {"300 K": 2.9, "600 K": 7.9, "900 K": 14}, "doping_at_that_power_factor_per_cm3": {"300 K": 3e+19, "600 K": 9e+19, "900 K": 2e+20}, "seebeck_coefficient_at_that_power_factor_microvolt_per_K": {"300 K": -130, "600 K": -135, "900 K": -138}, "gap_of_these_bands_eV": 3.36}, "ground_state": {"method": "r²SCAN", "program": "dft", "energy_above_hull_meV_per_atom": 0, "magnetic_order": "none"}, "notes_on_the_results": {"notes": ["The bands have a gap of 3.36 eV, against a gap of 3.35 eV without spin–orbit coupling.", "Within 0.3 eV of their bottom, the conduction bands have minima at Γ (one valley).", "A null Seebeck coefficient at one doping is where the Fermi level would lie over 0.5 eV beyond the gap, which wasn't calculated."]}, "run_times": {"this_property": ["r²SCAN+SOC single point with band energies, 3 runs (24 atoms, 30 k-points): from 27 s (bands at 39 k-points) to 53 s (bands at 66 k-points) on 16 vCPUs, summing to 1.8 min.", "BoltzTraP2, band interpolation and Boltzmann transport (24 atoms, 14 bands, 107 irreducible k-points): 5 s on 4 vCPUs (Intel Xeon).", "BoltzTraP2, band interpolation and search for valleys (24 atoms, 14 bands, 107 irreducible k-points): 2 s on 4 vCPUs (Intel Xeon).", "Together these used 30 vCPU-minutes."]}}